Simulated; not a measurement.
{"formula": "HfZr2Ga9", "space_group": "P4/mmm", "property": "electric field gradients and quadrupole couplings", "method": {"name": "r²SCAN", "program": "dft", "known_error": "In our tests on 74 crystals, 83 quadrupole couplings of various elements lay typically 10% from the measured ones, and within 25% four times in five, though small ones can be far off."}, "notes": ["The gradients are for atoms at rest. Vzz is the tensor's principal value of largest size. A coupling is the size of eQVzz/h, for the isotope's tabulated quadrupole moment Q (Stone, IAEA, INDC(NDS)-0833, 2021). A site's number counts its element's sites in the structure's order.", "Spin–orbit coupling is left out, which can move the gradients at and beside Hf. In our tests it moved some heavy elements' by next to nothing, and Bi's in Bi₂Se₃ by over half."], "caution": "Some of these results are doubtful; see the notes after them.", "values": {"sites": {"Hf": {"Vzz_1e21_V_per_m2": null}, "Zr": {"Vzz_1e21_V_per_m2": 0.5, "asymmetry": 0.0, "isotope": "91Zr", "quadrupole_coupling_size_MHz": 2.11, "highest_NQR_line_MHz": 0.633}, "Ga1": {"Vzz_1e21_V_per_m2": 7.74, "asymmetry": 0.0, "Vzz_axis": "along c", "isotope": "69Ga", "quadrupole_coupling_size_MHz": 32.0, "highest_NQR_line_MHz": 16.0}, "Ga2": {"Vzz_1e21_V_per_m2": 7.35, "asymmetry": 0.02, "Vzz_axis": "at right angles to c", "isotope": "69Ga", "quadrupole_coupling_size_MHz": 30.4, "highest_NQR_line_MHz": 15.2}, "Ga3": {"Vzz_1e21_V_per_m2": 7.65, "asymmetry": 0.0, "Vzz_axis": "along c", "isotope": "69Ga", "quadrupole_coupling_size_MHz": 31.6, "highest_NQR_line_MHz": 15.8}, "Ga4": {"Vzz_1e21_V_per_m2": 7.63, "asymmetry": 0.01, "Vzz_axis": "at right angles to c", "isotope": "69Ga", "quadrupole_coupling_size_MHz": 31.6, "highest_NQR_line_MHz": 15.8}}}, "structure": {"cell": {"a": 4.073, "c": 12.306}, "sites": [["Hf", "1a", 0, 0, 0], ["Zr", "2g", 0, 0, 0.3328], ["Ga", "1c", 0.5, 0.5, 0], ["Ga", "2e", 0, 0.5, 0.5], ["Ga", "2h", 0.5, 0.5, 0.3331], ["Ga", "4i", 0, 0.5, 0.165]], "relaxed_in": "r²SCAN", "starting_structure": "a calculated one from the Alexandria database"}, "ground_state": {"method": "r²SCAN", "program": "dft", "energy_above_hull_meV_per_atom": 43, "magnetic_order": "none"}, "notes_on_the_results": {"notes": ["In 10²¹ V/m², Vzz comes out as −0.44 (asymmetry 0.00) at Hf. That isn't given as a value, since it changes much with the k-points.", "By Löwdin's projections, Ga1's p orbital along the axis of Vzz holds 0.58 electrons, and the two across it 0.75 each on average; Ga3's p orbital along the axis of Vzz holds 0.59 electrons, and the two across it 0.75 each on average; Ga4's p orbital along the axis of Vzz holds 0.58 electrons, and the two across it 0.75 each on average. These counts move charge from anions to cations, so they compare only between sites with like neighbours, and to about 0.03 electron. In our tests an imbalance of under 0.2 electron followed the gradient poorly.", "At Zr, a coarser mesh of k-points may change the gradient by up to a quarter, or by 0.04 × 10²¹ V/m² where it is small."]}, "run_times": {"this_property": ["r²SCAN single point with electric field gradients (12 atoms, 968 k-points): 11 s on 16 vCPUs (AMD EPYC).", "r²SCAN single point with electric field gradients (12 atoms, 432 k-points): 24 s on 4 vCPUs (AMD EPYC).", "r²SCAN single point (12 atoms, 432 k-points): 35 s on 4 vCPUs (AMD EPYC).", "Together these used 6.9 vCPU-minutes."]}}